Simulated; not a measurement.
{"formula": "LaCo3", "space_group": "R-3m", "property": "relaxed structure and formation energy", "method": {"name": "r²SCAN", "program": "dft", "known_error": "On magnetic metals in our tests, it missed measured formation enthalpies by 0.08 eV per atom and volumes by 2% on average. Its competing phases and elements may have used any of our builds. Put on one zero, their energies agreed within 0.13 meV per atom in nine of ten, but about one magnetic run in fifty ended in another state."}, "notes": ["A learned potential took the relaxation's first steps, and DFT finished it. No distortion of lower symmetry was looked for, except any that an order of spins or orbitals brings, so the crystal may be unstable against one.", "The hull is built from a list of measured and predicted phases of these elements, in the same method. Most of those were relaxed by a learned potential and then loosely by DFT, which in a few left the potential's cell as it was.", "In our tests the cohesive energies of 22 transition metals missed by 0.4 eV per atom on average, and a compound carries its elements' errors in proportion.", "The states at the Fermi level are averaged over about 0.1 eV.", "A label such as Co1 counts that element's sites, in the structure's order.", "The formation energy is relative to double hcp La and ferromagnetic fcc Co (lower in r²SCAN than its usual form).", "r²SCAN puts the magnetic metals Cr, Fe and Co too low in energy beside many of their compounds, so one that has been made can seem unstable, most of all where that element is among its competing phases. In our tests, the formation energies of CoSb, Co₂P, Zr₂Co, HfCo₂, FeGe, FeSi and Cr₃Si lay about 0.1 to 0.2 eV per atom above measured ones, but those of Pt's alloys with Cr or Fe (CrPt₃, FePt, FePt₃ and Fe₃Pt) lay about as far below.", "r²SCAN can give a metal moments that are too large, or that the real one lacks, and can choose the wrong order."], "structure": {"cell": {"a": 4.073, "c": 15.129}, "sites": [["La", "3a", 0, 0, 0], ["Co", "3b", 0, 0, 0.5], ["Co", "6c", 0, 0, 0.1865]], "relaxed_in": "r²SCAN", "before_relaxation": {"source": "a calculated one from the Alexandria database", "space_group": "R-3m", "cell": {"a": 4.081, "c": 14.808}, "sites": [["La", "3a", 0, 0, 0], ["Co", "3b", 0, 0, 0.5], ["Co", "6c", 0, 0, 0.1863]]}}, "values": {"formation_energy_eV_per_atom": -0.037, "energy_above_hull_meV_per_atom": 0, "cohesive_energy_eV_per_atom": 4.56, "band_gap_eV": 0.0, "states_at_fermi_level_per_eV_per_atom": 0.81, "unenhanced_sommerfeld_coefficient_mJ_per_K2_per_mol_of_atoms": 1.9, "density_g_per_cm3": 7.24, "volume_Å3_per_atom": 18.11, "magnetic_order": "antiferromagnetic", "kind_of_order_is_decided_in_this_method": true, "net_moment_μB_per_formula_unit": 0.0, "dimensions_of_bonding": 3, "is_polar": false, "nearest_neighbours_Å": {"Co–Co": 2.37, "La–Co": 2.82}, "neighbours": {"La": "14 Co (2 at 2.82, 6 at 3.23 and 6 at 3.45 Å, the nearest two 180° apart)", "Co1": "6 Co at 2.37 Å and 6 La at 3.45 Å [icosahedron]", "Co2": "6 Co (3 at 2.37 and 3 at 2.43 Å) and 4 La (1 at 2.82 and 3 at 3.23 Å)"}, "lowest_mixture_of_other_formulas": [{"formula": "LaCo13", "space_group": "Fm-3c", "share_of_atoms": 0.583, "formation_energy_eV_per_atom": -0.012, "structure_is_from": "the Materials Project"}, {"formula": "LaCo", "space_group": "P6_3/mmc", "share_of_atoms": 0.417, "formation_energy_eV_per_atom": -0.07, "structure_is_from": "our own calculations"}], "energy_above_that_mixture_meV_per_atom": -1}, "notes_on_the_results": {"notes": ["Learned potentials relaxed some other structures of this formula and put them higher, and DFT didn't calculate them, so one may still be lower. Of those with another symmetry than this one, the nearest is in space group P6_3/mmc, and is estimated to lie about 105 meV per atom higher.", "The relaxed crystal is itself among the listed phases, one from Alexandria."]}, "run_times": {"relaxation_and_ground_state": ["The learned potential PET-OMat, first guess at the structure, which DFT may not use (4 atoms): 8 s on 4 vCPUs (Intel Xeon).", "r²SCAN single point, 10 runs: from 7 s (4 atoms, 196 k-points, spin-polarised) to 21 s (8 atoms, 392 k-points, spin-polarised, light settings) on 4 vCPUs (AMD EPYC), summing to 2.0 min.", "r²SCAN single point, 5 runs (8 atoms, spin-polarised): from 9 s (350 k-points, light settings) to 22 s (2,000 k-points) on 16 vCPUs (AMD EPYC), summing to 66 s.", "r²SCAN relaxation, 5 runs (spin-polarised): from 10 s (4 atoms, 675 k-points, 6 steps) to 25 s (4 atoms, 3,584 k-points, 5 steps) on 16 vCPUs (AMD EPYC), summing to 88 s.", "r²SCAN single point with band energies (8 atoms, 2,000 k-points, bands at 180 k-points, spin-polarised): 25 s on 16 vCPUs (AMD EPYC).", "Together these used 56 vCPU-minutes."]}}